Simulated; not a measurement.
{"formula": "FeCu4Zn5", "space_group": "P4/mmm", "property": "magnetocrystalline anisotropy and orbital moments", "method": {"name": "r²SCAN with spin–orbit coupling, in the projected form, by second variation, summed by tetrahedra", "program": "dft", "known_error": "On 20 ferromagnetic metals in our tests, given their measured structures and orders, it had the measured easy direction for 16 and the anisotropy constant within a factor of two for 10, but another order can reverse its sign. r²SCAN has no unique form for spins that can tilt. On 60 random magnets with small cells, in the DFT code but with smearing, older PAW data and coarser k-meshes, the spin–orbit part in its multicollinear form, which we trust less, differed from the projected form's by a median of 21%, and had the other sign for 6. In the projected form, second variation came within 10% of self-consistent runs for 56 of the 58 of those that had both."}, "notes": ["The anisotropy field is 2K/M, the magnetic hardness is √(K/μ₀M²), and the bound on the energy product is for a coercivity as large as that field.", "The anisotropy is for 0 K, and includes the dipolar energy. We haven't tested the orbital moments against measurements.", "An element's sites are numbered as they come in the structure.", "The remaining notes are on the crystal's structure and ground state.", "r²SCAN puts the magnetic metals Cr, Fe and Co too low in energy beside many of their compounds, so one that has been made can seem unstable, most of all where that element is among its competing phases.", "r²SCAN can give a metal moments that are too large, or that the real one lacks, and can choose the wrong order."], "caution": "The crystal's structure or ground state is in some doubt; see the notes after the results.", "values": {"anisotropy_constant_MJ_per_m3": 0.065, "anisotropy_energy_meV_per_magnetic_atom": 0.051, "easy_axis": "c", "direction_is_clear_of_the_k_point_error": true, "anisotropy_field_T": 0.67, "magnetic_hardness_parameter": 1.16, "bound_on_the_energy_product_kJ_per_m3": 12, "spin_magnetisation_T": 0.25, "orbital_moments_μB": {"spins along c": {"Fe": 0.056}, "spins along a": {"Fe": 0.061}}}, "structure": {"cell": {"a": 2.676, "c": 17.426}, "sites": [["Fe", "1a", 0, 0, 0], ["Cu", "2g", 0, 0, 0.2029], ["Cu", "2g", 0, 0, 0.4008], ["Zn", "1d", 0.5, 0.5, 0.5], ["Zn", "2h", 0.5, 0.5, 0.1036], ["Zn", "2h", 0.5, 0.5, 0.3017]], "relaxed_in": "r²SCAN", "starting_structure": "a calculated one from the Alexandria database"}, "ground_state": {"method": "r²SCAN", "program": "dft", "energy_above_hull_meV_per_atom": 27, "magnetic_order": "ferromagnetic", "kind_of_order_is_decided_in_this_method": false}, "notes_on_the_results": {"notes": ["Spin–orbit coupling is added to the collinear state by second variation. In r²SCAN the spin moments within atomic spheres are Fe 2.84, Zn2 −0.04 μB.", "The easy axis is c. Spins at right angles to it, along a, cost 0.051 meV per magnetic atom more, so K = 0.065 MJ/m³, to within about 0.005 from the k-points and how they are summed.", "In meV per magnetic atom, the energy along a less that along c is made of +0.169 from spin–orbit coupling in second variation with smearing, +0.000 from removing the smearing and −0.119 from the dipolar fields between the atoms (without a sample's shape). Half the change in each element's spin–orbit energy is Fe +0.133, Cu +0.002, Zn +0.031. That splits what two elements cause together equally between them, and would add up to the first part if second order were exact.", "Orbital moments are means over a site's atoms, projected on orthogonalised (Löwdin) atomic orbitals, in second variation, and positive where parallel to the atom's spin.", "The dipolar part is summed over the spin density of the run without spin–orbit coupling. It leaves out each atom's field on itself, taking an atom to be all the points that lie nearest to it. With touching spheres as the atoms, it would be −0.117 meV per magnetic atom, in place of −0.119.", "In its projected form, r²SCAN sees the spin density only along the direction that is being tested, so a tilt of the spins away from that direction has no exchange field.", "The finest k-mesh has 3,200 points. The directions' energies are summed on it by tetrahedra, which have no smearing but converge more slowly with the k-mesh. The density, the spin and orbital moments and the elements' shares have a Gaussian smearing of 0.1 eV. The PAW data and the cutoff, of 561 eV, are the defaults of the DFT code.", "The remaining notes are on the crystal's structure and ground state.", "The magnetic order is undecided, since the lowest states are too close to rank with confidence."]}, "run_times": {"this_property": ["r²SCAN single point (10 atoms, 400 k-points, spin-polarised): 48 s on 4 vCPUs (Intel Xeon).", "NumPy and SciPy, dipolar sum over the spin density: 10 s on 4 vCPUs (Intel Xeon).", "r²SCAN single point with force-theorem magnetic anisotropy, continued from the converged state (10 atoms, 400 k-points, 3,200-point k-mesh for the non-self-consistent bands, spin-polarised): 5.9 min on 4 vCPUs (Intel Xeon).", "Together these used 27 vCPU-minutes."]}}